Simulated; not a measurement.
{"fragment": "SiCl2SiCl3", "formula": "Si2Cl5", "face": "C54-TiSi₂(111)", "about": "Part of a network of reactions for the thermal atomic layer deposition of TiSi2 on itself. The slab was cut from the crystal at rev-vdW-DF2's lattice (a = 4.805, b = 8.267, c = 8.541 Å), and is 6.9 Å thick, with its lowest 42% of atoms held and Si outermost. In rev-vdW-DF2 it had the lowest surface energy of 26 endings of 9 low-index faces that aren't polar, each in its smallest cell, at chemical potentials midway between those of the film's equilibria with its two neighbouring solids. In rev-vdW-DF2's tests of this slab with Cl, CO and an adatom, a finer k-mesh than the energies' moved an energy of adsorption by up to 0.01 eV (1.1%), a wider cell (where the site was the same) by 0.006 eV (0.5%), and more held layers by 0.04 eV (3.5%), where the percentages are of those energies' mean size. The film is taken to be this form of the crystal, though it may grow in another, or be amorphous.", "method": "Plane-wave PAW DFT. rev-vdW-DF2 made the structures and vibrations, from starts that learned potentials proposed, and r²SCAN+rVV10, optB88-vdW and RPBE are single points on those structures. optB88-vdW is close kin to rev-vdW-DF2, so their agreement shows little, and RPBE has no dispersion, so it binds large fragments too weakly. A star marks what is adsorbed. Each fragment is alone in its cell on a clean face, where a film that grows is crowded and rough. Energies are electronic, with no zero-point energy unless they say so. The slab is Ti24Si48, with its lowest 30 atoms held, in a cell of 1.36 nm² by 25 Å, with a dipole correction. Its k-mesh is 2×2 shifted for structures and 3×3 for energies, which are extrapolated from a Gaussian smearing of 0.2 eV. Each energy had a search for lower electronic states. rev-vdW-DF2's also tested for a magnet, and the other methods have spin only where it found one. Free molecules and solids were relaxed in rev-vdW-DF2 too, in cells and meshes of their own, and each method has one cutoff for them and the slab. Atoms count as bonded within 1.22 times the sum of their covalent radii plus 0.1 Å, and hollows of different stacking aren't told apart. Wavenumbers are with the slab held still, so by the reduced mass the stretch of a bond to one of its atoms is too low, by up to about half where that atom is much the lighter.", "search": "The learned potential PET-MAD relaxed 112 starts, which were made by docking it at random sites. It then tried 96 changes to the lowest. Another learned potential relaxed 144 more starts. DFT relaxed 5 of the proposed structures.", "known_errors": ["Against 9 binding energies of H, O and small molecules on Ru, Rh and Ir, derived from measurements, the mean absolute error was 0.33 eV (29% of the mean size) in rev-vdW-DF2, 0.49 (43%) in r²SCAN+rVV10, 0.33 (29%) in optB88-vdW and 0.29 (25%) in RPBE. In rev-vdW-DF2, all of them were too strong. RPBE's error is mostly that of NH₃ and two alkanes, which it binds too weakly or not at all. In rev-vdW-DF2, 7 differences between them of over 0.2 eV (0.61 on average) were 25% off, and 100% had the right sign. So rev-vdW-DF2 missed our pass mark (0.2 eV and 25%, with differences under 50% off and 85% right in sign). Trends between faces are barely tested. No measured case had a halogen, a precursor or a large ligand, or was on Mo or a compound.", "A random 75 early fragments were searched again, about three times as hard and from another seed. In rev-vdW-DF2 that found a state over 0.1 eV lower (3% of a mean formation energy) in 6 of them, by at most 0.8 eV. The larger ones among them had had about 50 to 65 starts on PET-MAD, where later ones have 112."], "first_starts_that_became_something_else_on_PET-MAD": {"SiCl2SiCl2* + Cl*": 9, "SiCl3SiCl* + Cl*": 6, "SiCl3Si* + 2 Cl*": 3, "SiCl2* + SiCl* + 2 Cl*": 1}, "formation_energy_eV": {"reaction": "5 HCl(g) + 2 SiH4(g) → SiCl2SiCl3* + 6.5 H2(g)", "rev-vdW-DF2": -5.17, "r²SCAN+rVV10": -5.2, "optB88-vdW": -5.35, "RPBE": -3.28, "range": "2.07 eV, 44% of their mean size (0.18 eV without RPBE)", "signs": "agree"}, "in_rev-vdW-DF2": {"bonded": "Si to 1 Si and 1 Ti", "bonds_to_the_slab_Å": {"Si2–Ti(s)": [2.61], "Si2–Si(s)": [2.87]}, "own_bonds_Å": {"Cl1–Si2": 2.14, "Si2–Cl3": 2.13, "Si2–Si4": 2.38, "Si4–Cl5": 2.05, "Si4–Cl6": 2.08, "Si4–Cl7": 2.08}, "bader_charge_e": -0.55, "bader_charges_e": {"Cl1": -0.73, "Si2": 1.18, "Cl3": -0.73, "Si4": 1.92, "Cl5": -0.71, "Cl6": -0.74, "Cl7": -0.74}, "work_function_eV": {"clean": 4.68, "with_it": 5.37}, "d_band_centre_of_the_bonded_atoms_when_clean_eV": 1.13, "largest_move_of_a_slab_atom_Å": 0.07, "wavenumbers_cm-1": "20 26 31 39 58 75 86 110 114 117 141 168 186 197 235 339 419 440 512 516 556", "poses_and_their_eV_above_it_on_the_structures_mesh": [["Si to 1 Si and 1 Ti", 0.0], ["Si to 1 Ti", 0.17], ["Si to 1 Si", 0.5]], "structure_Å": "Cl1 0.00 0.00 2.49; Si2 -1.79 -0.76 1.59; Cl3 -1.91 -2.71 2.45; Si4 -3.29 0.33 3.09; Cl5 -2.87 -0.03 5.07; Cl6 -5.25 -0.28 2.76; Cl7 -3.26 2.39 2.83; Ti(s) -2.29 -0.33 -0.93; Si(s) -0.38 -1.86 -0.64"}, "run_times": ["a search for a fragment's poses with the learned potential PET-MAD (79 atoms): 484 s on 16 vCPUs (AMD EPYC).", "relaxations with a learned potential, and not DFT (79 atoms): 18 s on one shared H100.", "rev-vdW-DF2 relaxation of a slab, 6 runs (72 to 79 atoms): 25 to 173 s each on 16 vCPUs (AMD EPYC).", "rev-vdW-DF2 single point on a slab, with a search for lower electronic states, 3 runs (72 to 79 atoms): 14 to 287 s each on 16 vCPUs (AMD EPYC).", "r²SCAN+rVV10 single point on a slab, with a search for lower electronic states, 2 runs (72 to 79 atoms): 85 to 102 s each on 16 vCPUs (AMD EPYC).", "optB88-vdW single point on a slab, with a search for lower electronic states, 2 runs (72 to 79 atoms): 27 to 41 s each on 16 vCPUs (AMD EPYC).", "RPBE single point on a slab, with a search for lower electronic states, 2 runs (72 to 79 atoms): 19 to 40 s each on 16 vCPUs (AMD EPYC).", "rev-vdW-DF2 force constants of an adsorbate by finite differences in the DFT code, 2 runs (79 atoms): 282 to 333 s each on 16 vCPUs (AMD EPYC)."]}